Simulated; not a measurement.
{"formula": "Zn2(TeO3)Cl2", "space_group": "Pccn", "property": "one free layer's structure and bands, and the energy to peel it off the crystal", "method": {"name": "r²SCAN+rVV10, with HSE06 for the gap that is marked so", "program": "dft", "known_error": "In our tests its exfoliation energies lay within the wide scatter of measurements for three crystals and 35% under the one measurement for a fourth, the gaps of 11 monolayers were on average a fifth narrower than tunnelling spectra give on a substrate (which itself narrows them), and the ionisation energies of three dichalcogenides were within 0.15 eV of the usual values on a substrate, so that with the narrow gaps their affinities came out 0.4 to 0.6 eV too large, while wide-gap BN's ionisation energy was 1.5 eV too small. Those tests were all without HSE06."}, "notes": ["The layer's other figures leave out spin–orbit coupling.", "The shortest contact between the crystal's layers is Te–Cl.", "The layer was relaxed with about 14 Å of vacuum between its images, keeping its symmetry, and wasn't tested for distortions or unstable vibrations. Its cell is converged to about 0.3% by its stress, with any steps made between relaxations in fixed cells.", "The space group and the ground state are the bulk crystal's, as are the sizes of the errors in the later notes, though their warnings about the method hold for the layer too.", "The remaining notes are on the crystal's structure and ground state.", "The gap in r²SCAN+rVV10 is typically 20 to 30% too narrow, by our tests."], "caution": "Some of these results are doubtful; see the notes after them.", "values": {"exfoliation_energy_meV_per_Å2": 20.0, "exfoliation_energy_meV_per_atom": 49, "layer_band_gap_eV": 4.0, "layer_gap_is_direct": true, "layer_valence_top_at": "Γ", "layer_conduction_bottom_at": "Γ", "layer_band_gap_hse06_eV": 5.13, "layer_band_gap_with_spin_orbit_eV": 3.94, "layer_ionisation_energy_eV": 7.46, "layer_electron_affinity_eV": 3.46, "layer_magnetic_order": "none", "layer_thickness_between_outermost_nuclei_Å": 6.15, "layer_strain_when_freed_percent": {"least": 0.4, "greatest": 0.8}, "layer_spacing_in_the_crystal_Å": 7.68, "shortest_contact_between_layers_Å": 3.12}, "structure": {"free_layer": {"layer_group_in_its_standard_setting": "p2_1/b11", "cell": {"a": 7.642, "b": 10.439, "gamma": 90.0}, "columns": ["element", "x", "y", "height_Å"], "atoms": [["Zn", 0.3355, 0.9896, -1.682], ["Zn", 0.8355, 0.5104, -1.682], ["Zn", 0.1029, 0.7636, -0.437], ["Zn", 0.6029, 0.7364, -0.437], ["Zn", 0.3971, 0.2636, 0.437], ["Zn", 0.8972, 0.2364, 0.437], ["Zn", 0.1645, 0.4896, 1.682], ["Zn", 0.6645, 0.0104, 1.682], ["Te", 0.2918, 0.5304, -1.571], ["Te", 0.7918, 0.9696, -1.571], ["Te", 0.2082, 0.0304, 1.571], ["Te", 0.7082, 0.4696, 1.571], ["Cl", 0.1575, 0.8898, -3.074], ["Cl", 0.6575, 0.6102, -3.074], ["Cl", 0.419, 0.1975, -1.871], ["Cl", 0.919, 0.3025, -1.871], ["Cl", 0.081, 0.6975, 1.871], ["Cl", 0.581, 0.8025, 1.871], ["Cl", 0.3425, 0.3898, 3.074], ["Cl", 0.8425, 0.1102, 3.074], ["O", 0.0615, 0.5915, -1.393], ["O", 0.5615, 0.9085, -1.393], ["O", 0.357, 0.6866, -0.804], ["O", 0.857, 0.8134, -0.804], ["O", 0.201, 0.9384, -0.052], ["O", 0.701, 0.5616, -0.052], ["O", 0.299, 0.4384, 0.052], ["O", 0.799, 0.0616, 0.052], ["O", 0.143, 0.1866, 0.804], ["O", 0.643, 0.3134, 0.804], ["O", 0.4385, 0.0915, 1.393], ["O", 0.9385, 0.4085, 1.393]], "relaxed_in": "r²SCAN+rVV10"}, "bulk_crystal": {"cell": {"a": 10.393, "b": 15.364, "c": 7.58}, "sites": [["Zn", "8e", 0.0057, 0.1112, 0.1603], ["Zn", "8e", 0.2385, 0.026, 0.3972], ["Te", "8e", 0.0266, 0.0993, 0.7051], ["Cl", "8e", 0.0873, 0.2124, 0.337], ["Cl", "8e", 0.2046, 0.6239, 0.4234], ["O", "8e", 0.0576, 0.0109, 0.309], ["O", "8e", 0.085, 0.0824, 0.9375], ["O", "8e", 0.1903, 0.058, 0.6422]], "relaxed_in": "r²SCAN+rVV10", "starting_structure": "a measured one from the Crystallography Open Database"}}, "ground_state": {"method": "r²SCAN+rVV10", "program": "dft", "energy_above_hull_meV_per_atom": 0, "magnetic_order": "none"}, "notes_on_the_results": {"notes": ["Where the edges lie is less sure than the gap, since other valleys may come close.", "In HSE06, by the DFT code, at the same positions and without spin–orbit coupling, the layer's gap is 5.13 eV, direct or nearly so. The crystal's gap in HSE06 is 5.05 eV.", "In the DFT code's r²SCAN+rVV10, the layer's gap is 3.94 eV with spin–orbit coupling and 4.00 eV without."]}, "run_times": {"this_property": ["r²SCAN+rVV10 single point, 13 runs: from 21 s (32 atoms, 9 k-points, cell with vacuum) to 1.8 min (64 atoms, 18 k-points) on 16 vCPUs (Intel Xeon), summing to 9.6 min.", "r²SCAN+rVV10 relaxation in a fixed cell, 4 runs (32 atoms, 9 k-points, cell with vacuum): from 30 s (5 steps) to 44 s (7 steps) on 16 vCPUs (Intel Xeon), summing to 2.2 min.", "r²SCAN+rVV10 single point with band energies, 4 runs (32 atoms, cell with vacuum): from 29 s (8 k-points, bands at 10 k-points) to 67 s (9 k-points, bands at 29 k-points) on 16 vCPUs (Intel Xeon), summing to 3.0 min.", "HSE06 single point (32 atoms, 4 k-points, cell with vacuum): 61 s on 32 vCPUs (Intel Xeon).", "HSE06 single point with band energies (64 atoms, 4 k-points, bands at 2 k-points): 50 s on 32 vCPUs (AMD EPYC).", "r²SCAN+rVV10+SOC single point with band energies (32 atoms, 6 k-points, bands at 11 k-points, cell with vacuum): 95 s on 16 vCPUs (Intel Xeon).", "Together these used 5.4 vCPU-hours."]}}